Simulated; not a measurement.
{"formula": "BaAu2O4", "space_group": "I4_1/a", "property": "point defect", "of": {"defect": "Au vacancy"}, "method": {"name": "r²SCAN supercell at one k-point, searched from several starting structures in PBEsol, corrected for its size, and set against HSE06's band edges", "program": "VASP 6.6.1, with our DFT code for the band edges and the permittivity, and pydefect 0.10.1 for the correction", "known_error": "This sort of defect wasn't checked systematically, but donors' levels deeper than 0.1 eV were 0.4 eV from measured ones on average, and anion vacancies' 0.6 eV; formation energies were 0.5 eV off for Schottky and Frenkel pairs, nearly all in halides, and a like calculation of neutral oxygen vacancies was 0.8 eV off."}, "notes": ["Charges from +3 to −3 were calculated, in a supercell of 70 atoms whose images lie 10.3 Å apart. There, at one mean-value k-point, away from Γ, VASP relaxed 49 defect structures with PBEsol, and then, with r²SCAN, the best at each charge that the defect held. A relaxation stops, often at its first step in the second functional, once it is predicted to gain under 4 meV more in the first or 8 meV in the second, and that gain is counted. One that runs out of steps may have up to 50 meV left. The size correction (after Kumagai and Oba) uses a static permittivity of 9.5 to 11.4 by axis.", "At a charge of −1 or above, the vacancy's holes can bond the anions around it in many ways. So further starting structures brought those anions together, or moved one towards the empty site. The most promising new structures, if any, were also relaxed in r²SCAN, and count where it finds them clearly lower. A still lower one isn't ruled out.", "The remaining notes are on the crystal's structure and ground state.", "In our tests on compounds of Rh, Ir, Pd, Pt or Au with oxygen or a halogen, the gap in r²SCAN was typically 30 to 50% narrower than HSE06's, which may itself be too wide."], "caution": "Some of these results are doubtful; see the notes after them.", "values": {"host_band_gap_eV": 3.1, "stable_charges": [1, 0, -1, -2, -3], "transition_levels": [{"charges": "+1/0", "above_valence_band_eV": 0.97, "below_conduction_band_eV": 2.13}, {"charges": "0/-1", "above_valence_band_eV": 1.6, "below_conduction_band_eV": 1.49}, {"charges": "-1/-2", "above_valence_band_eV": 2.27, "below_conduction_band_eV": 0.83}, {"charges": "-2/-3", "above_valence_band_eV": 2.32, "below_conduction_band_eV": 0.78}], "formation_energy_with_fermi_level_at_valence_band_top_eV": {"+1": 3.06, "0": 4.03, "-1": 5.63, "-2": 7.9, "-3": 10.22}, "formation_energy_with_fermi_level_in_mid_gap_eV": 4.03, "growth_for_these_energies": {"chemical_potentials_from_elements_at_0_K_eV": {"Au": 0.0}, "in_equilibrium_with": ["elemental Au", "solid Ba₂AuO₃ (structure by analogy)"]}, "unpaired_electrons": {"+1": 0, "0": 1, "-1": 0, "-2": 1, "-3": 0}, "capture_of_a_carrier": {"charge_before": -1, "captures": "hole", "zero_phonon_line_eV": 1.6, "relaxation_energy_eV": 0.31, "mean_phonon_energy_meV": 40, "huang_rhys_factor": 7.8, "classical_barrier_to_nonradiative_capture_eV": 1.34, "emission_peak_if_radiative_eV": 1.29, "emission_width_at_300_K_eV": 0.33}}, "structure": {"origin_choice": 2, "cell": {"a": 6.472, "c": 10.27}, "sites": [["Ba", "4a", 0, 0.25, 0.125], ["Au", "8d", 0, 0, 0.5], ["O", "16f", 0.1491, 0.0153, 0.3291]], "relaxed_in": "r²SCAN", "starting_structure": "a measured one from the Crystallography Open Database"}, "ground_state": {"method": "r²SCAN", "program": "our DFT code", "energy_above_hull_meV_per_atom": 0, "magnetic_order": "none"}, "notes_on_the_results": {"notes": ["Aligned by the mean electrostatic potential, HSE06's valence-band top lies 0.89 eV below r²SCAN's, and its conduction-band bottom 0.41 eV above r²SCAN's, whose gap is 1.79 eV with the supercell's settings. These values leave out spin–orbit coupling, which narrows the ground state's gap by 0.09 eV. Unless it is said below, a deep level stays put while those edges move, so its depth changes by that edge's shift.", "At a charge of −3, its 4 nearest O (at first 2.01 Å away) move about 0.3 Å outwards. At a charge of −2, with one unpaired electron and 82% of the atoms' spin on four O, its 4 nearest O (at first 2.01 Å away) move about 0.25 Å outwards. At a charge of −1, one O atom nearby moves 1.1 Å, and then has 1 O at 1.47 Å. At a charge of 0, with one unpaired electron and 77% of the atoms' spin on two O, one O atom nearby moves 1.1 Å, and then has 1 O at 1.47 Å. At a charge of +1, one O atom nearby moves 2.4 Å, into the empty site, and then has 2 O at 1.44 to 1.48 Å.", "By these energies the crystal can't form from O₂ at 1000 K and 1 bar (−1.10 eV for O), so the growth that needs the least of that gas is taken, whether or not it is the best.", "At a charge of −1 the defect can capture a hole from the valence-band top, which frees 1.60 eV. The atoms then move, by 2.2 amu^½ Å in mass-weighted distance, and give 0.31 eV to phonons, so the emission peaks at 1.29 eV. Of that relaxation, 0.11 eV is the correction for the cell's size, mostly for the ions' polarisation beyond it. The motion and its forces are only those within the cell. By the forces that set off that motion, the phonons' mean energy is 40 meV, and so the Huang–Rhys factor is 7.8. That makes the band 0.26 eV wide at half its height in the cold, and 0.33 eV at 300 K. The two states' parabolas cross 1.3 eV up, which is the classical barrier to capture without light. Any error in HSE06's gap passes into these energies. Stiff modes rule the phonons' mean energy, so the Huang–Rhys factor is a lower bound. In our tests in GaN, this method's emission peaks were 0.15 to 0.9 eV too low.", "With the Fermi level at the valence-band top, the formation energy is 5.04 eV at a charge of +2. By these runs that charge is never stable, and in a larger cell the defect may not keep it.", "The size correction reaches 2.3 eV, so the energy at a charge of −3 is less sure. The charge −2 is stable by only 0.03 eV, which is within this method's error, so it may not be stable at all. Only the nearest neighbours are listed, so longer bonds may be left out. HSE06 often makes so wide a gap too narrow, by a few tenths of an eV or, in the widest, by over 2 eV, so levels may lie further from one edge or both than is given, and one just inside the true gap may be missed. The edges' error also passes into the formation energies of charged states, and of those with a shallow or localised carrier."]}, "run_times": {"this_property": ["Our DFT code, r²SCAN single point (14 atoms, 4×4×4 k-mesh): 10 s on 4 vCPUs (AMD EPYC).", "Our DFT code, HSE06 single point with band energies (14 atoms, 4×4×4 k-mesh, bands at 2 k-points): 59 s on 16 vCPUs (AMD EPYC).", "Our DFT code, r²SCAN single point with band energies (14 atoms, 5×5×5 k-mesh, bands at 4 k-points): 13 s on 4 vCPUs (AMD EPYC).", "Our DFT code, r²SCAN DFPT Γ-point phonons, permittivity and Born charges with their ground state (14 atoms, 75 k-points, further k-points of its own for the field's response): 1.7 min on 4 vCPUs (Intel Xeon Platinum 8375C).", "pydefect, finite-size charge corrections, 61 runs: 2 to 6 s each on 4 vCPUs, summing to 2.8 min.", "Its runs, timed or not, include those on the perfect crystal, and any on an element, but not those behind its hull of competing phases."]}}